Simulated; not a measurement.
{"title": "First ligand exchange, on chlorinated α-Al₂O₃(0001), with 5.1 terminal Cl and 5.1 bridging OH per nm²: TiCl₄ binds at O–H and loses Cl as HCl", "sort": "first ligand exchange", "process": "Steps of this sort occur in a precursor's half-cycle of atomic layer deposition. These molecules and this surface are one of many combinations that were calculated for comparison, and need not be a working process.", "equation": "O–H* + TiCl₄ → O–TiCl₃* + HCl", "notation": "A star marks what is bound to the surface.", "surface": "chlorinated α-Al₂O₃(0001), with 5.1 terminal Cl and 5.1 bridging OH per nm²", "molecules": ["TiCl₄, titanium tetrachloride", "HCl, hydrogen chloride"], "series": [{"series": "on several surfaces: TiCl₄ binds at X–H and loses Cl as HCl", "what_changes": "the surface", "here": "chlorinated α-Al₂O₃(0001), with 5.1 terminal Cl and 5.1 bridging OH per nm²"}, {"series": "on chlorinated α-Al₂O₃(0001), with 5.1 terminal Cl and 5.1 bridging OH per nm²: MCl₄ binds at O–H and loses Cl as HCl", "what_changes": "the central atom M", "here": "Ti"}, {"series": "on chlorinated α-Al₂O₃(0001), with 5.1 terminal Cl and 5.1 bridging OH per nm²: TiL₄ binds at O–H and loses L as HL", "what_changes": "the ligand L", "here": "Cl"}], "method": {"slab": "The slab was cut from the bulk crystal, with 4 Al–O₃–Al layers, of which the lowest is held. One HCl was split at each outer Al. Its back has the same ending, which is held too. The cell has r²SCAN+rVV10's own lattice constants. For this record DFT relaxed all but the 49 held atoms of the slab's 168 (Al₅₆H₁₄O₈₄Cl₁₄), in a periodic cell of 12.58 by 12.58 Å at 120° (1.37 nm²) that is 30 Å high. Any DFT that went into making the slab beforehand, as for its lattice constants, was done in our DFT code, another plane-wave PAW code.", "dft": "Plane-wave PAW DFT in VASP 6.6.1, with a cutoff of 500 eV, the Γ point alone, Gaussian smearing of 0.01 eV and a dipole correction. Each gas is one molecule in a box, at the same cutoff. The PAW datasets are VASP's Al, Cl_h, H_GW, O_GW_new and Ti_sv_GW, whose projectors are applied in real space on slabs. Structures were converged on r²SCAN+rVV10's own forces, to 0.03 eV/Å unless a doubt says otherwise, by our optimiser, in which a learned potential only chooses the next point. Each energy is then a single point from a fresh start, with its total moment held at a whole number. Where a closed shell on a slab had orbitals that polarise easily, or a narrow gap, a start with opposed moments was tried too, and a triplet if that won, if the gap was narrow or, in r²SCAN+rVV10, if one atom had filled and empty levels close together. A molecule with a small gap was tried at other total moments. Other methods began from r²SCAN+rVV10's moments, and on a slab kept an open shell's total. The lowest state is given, and that search can miss a lower one. The values in HSE06-D3(BJ), rev-vdW-DF2 and RPBE are such single points on r²SCAN+rVV10's structures, and not those methods' own minima or saddles. RPBE has no dispersion term, so can put a state that dispersion binds, as it does a large adsorbed molecule, far too high. Short launches in RPBE start each run, seed its spins, and print the charges of r²SCAN+rVV10's orbitals, which they then hold still. Their energies and forces, of which VASP can warn, aren't used.", "search": "Paths were searched with the potential PET-MAD (PET-MAD-S 1.6, learned from r²SCAN without spin), with D3(BJ) added. From 12 choices of reacting atoms it relaxed 192 poses with the bonds half made, tried to climb from 22 of them to saddles, and drove the bonds from 20 other starts, and found 19 paths, repeats included. The choices were of these sorts: at an OH bonded to three Al, with that group's own hydrogen; at an O atom bonded to three Al, with the proton of a neighbour, an OH bonded to three Al; at an OH bonded to three Al, with that group's own hydrogen, from a start that also touches an O atom bonded to three Al. A second learned potential made 129 further searches for saddles and relaxed 200 poses of the adsorbed gas. The path that is given began as the second potential's proposal. 6 of the lowest paths were then tried in DFT. The record gives one that runs downhill from the gas if there is one, and otherwise the lowest, preferring those without side reactions. Each saddle has a negative curvature in DFT, and was followed down on both sides. A lower path, or another reaction altogether, may exist. Any barrier between the gas and the path's start wasn't searched for in DFT.", "zero_point_terms": "They are harmonic, from the vibrations of 13 atoms at and around the reacting bonds, with all the others held. Each is for r²SCAN+rVV10's own states, and needn't suit a method whose value is between others. DFT's are from central differences of 0.03 Å, which soften the turning of an X–H, so that a free H₂'s or HF's reads up to about 200i cm⁻¹. "}, "known_errors": ["This sort of step missed our check against measurements. Against 4 measured apparent activation energies, of silanes with silica's OH and of water with Al–CH₃, with zero-point terms added, r²SCAN+rVV10 was off by 0.27 eV on average (31% of their mean size), and too low in 2. On the same structures the error was 0.26 eV (30%) in HSE06-D3(BJ), 0.28 eV (33%) in rev-vdW-DF2, 0.48 eV (56%) in RPBE. Of 5 differences over 0.3 eV between those cases, r²SCAN+rVV10 had the right sign in 3, and was off by 0.45 eV (55%) on average. One reference was measured in supercritical CO₂, and one is our slope through two measured rates. No barrier of a metal precursor, or on a nitride, was checked. As a rough test of energies, one molecule's ligand exchanges in r²SCAN+rVV10 released this share of a whole cycle's measured heat, which includes the film's condensation: 72% for Al₂O₃. These checks, and any counts of repeated searches, are from calculations in our DFT code, another code. On our DFT code's structures for 81 cases, VASP's barriers and energies differed from that code's by a mean 0.016 eV in r²SCAN+rVV10 (1.4% of their mean size), by 0.009 eV or less in HSE06-D3(BJ) and RPBE (under 1%), and by 0.031 eV in rev-vdW-DF2 (3%). In the 38 quickest of 64 cases that were repeated whole, r²SCAN+rVV10's values differed by a median 0.013 eV (1%). But three of those searches ended with another path or site, and had values up to fourfold, or 1.5 eV, apart.", "In 97 random steps of this kind, searched with one potential, a second search with twice the tries found a path more than 0.1 eV lower, or one with no barrier, in 16, where barriers averaged 0.9 eV. Three slower ones hadn't ended, and neither search can find a mechanism that wasn't among its routes.", "In our DFT code, a finer k-mesh moved barriers and reaction energies by under 0.01 eV on average (under 1%), and by 0.17 eV at most.", "Energies are electronic ones, extrapolated to no smearing, with no zero-point, thermal or entropy terms and no spin–orbit coupling. They hold for this slab and coverage, and the slab's size wasn't varied for this case."], "reacting_bonds": {"site_and_mechanism": "at an O atom bonded to three Al, with the proton of a neighbour, an OH bonded to three Al", "bonds_to_form": ["H158–Cl170", "Ti169–O137"], "bonds_to_break": ["O141–H158"], "bonds_free_to_break_or_stay": ["Ti169–Cl170"]}, "outcome": "Two saddles were found on the path.", "values": [{"quantity": "barrier", "definition": "The energy of saddle 2 less that of the adsorbed complex. It's the path's largest rise from a minimum to a later saddle. The path itself starts 0.19 eV above the latter, and no barrier between those two was calculated.", "eV": {"r²SCAN+rVV10": 2.05, "HSE06-D3(BJ)": 1.91, "rev-vdW-DF2": 1.93, "RPBE": 3.04}, "agreement": "The slab's 3 methods with dispersion span 0.14 eV, or 7% of r²SCAN+rVV10's value.", "zero_point_term_to_add_eV": {"r²SCAN+rVV10": -0.15}}, {"quantity": "saddle's energy from the gas", "definition": "The energy of saddle 2 less that of the reactants apart. It's negative where the saddle lies below the gas's level.", "eV": {"r²SCAN+rVV10": 1.79, "HSE06-D3(BJ)": 1.53, "rev-vdW-DF2": 1.69, "RPBE": 3.16}, "agreement": "The slab's 3 methods with dispersion agree on the sign, and span 0.26 eV, or 15% of r²SCAN+rVV10's value. RPBE, without dispersion, has the same sign as r²SCAN+rVV10.", "zero_point_term_to_add_eV": {"r²SCAN+rVV10": -0.14}}, {"quantity": "reverse barrier", "definition": "The energy of saddle 1 less that of intermediate 1. It's the largest such rise on the way back from the path's end. In HSE06-D3(BJ), another of the path's saddles or minima gives a larger value, which is the one given.", "eV": {"r²SCAN+rVV10": 0.27, "HSE06-D3(BJ)": 0.29, "rev-vdW-DF2": 0.27, "RPBE": 0.33}, "agreement": "The slab's 3 methods with dispersion span 0.02 eV, or 7% of r²SCAN+rVV10's value.", "zero_point_term_to_add_eV": {"r²SCAN+rVV10": 0.01}}, {"quantity": "largest rise", "definition": "Each method's own largest rise from one state to a later one, between the reactants and the products, among the states that it calculated. In r²SCAN+rVV10 it's from the adsorbed complex to saddle 2.", "eV": {"r²SCAN+rVV10": 2.05, "HSE06-D3(BJ)": 1.91, "rev-vdW-DF2": 1.93, "RPBE": 3.16}, "agreement": "The slab's 3 methods with dispersion span 0.14 eV, or 7% of r²SCAN+rVV10's value.", "zero_point_term_to_add_eV": {"r²SCAN+rVV10": -0.15}}, {"quantity": "adsorption energy", "definition": "The energy of the adsorbed complex less that of the reactants apart. It's negative where the gas binds, before it reacts. Places near the reacting sites were searched, and DFT also began from the lowest pose of a separate search over the whole face.", "eV": {"r²SCAN+rVV10": -0.27, "HSE06-D3(BJ)": -0.38, "rev-vdW-DF2": -0.24, "RPBE": 0.12}, "agreement": "The slab's 3 methods with dispersion agree on the sign, and span 0.14 eV, or 52% of r²SCAN+rVV10's value. RPBE, without dispersion, has the opposite sign to r²SCAN+rVV10.", "zero_point_term_to_add_eV": {"r²SCAN+rVV10": 0.01}}, {"quantity": "reaction energy", "definition": "The energy of the products apart less that of the reactants apart. It's negative where the step releases energy. The surface after was relaxed from this path's end, and may not be in its lowest form.", "eV": {"r²SCAN+rVV10": 1.72, "HSE06-D3(BJ)": 1.46, "rev-vdW-DF2": 1.62, "RPBE": 3.03}, "agreement": "The slab's 3 methods with dispersion agree on the sign, and span 0.26 eV, or 15% of r²SCAN+rVV10's value. RPBE, without dispersion, has the same sign as r²SCAN+rVV10.", "zero_point_term_to_add_eV": {"r²SCAN+rVV10": -0.15}}, {"quantity": "reaction energy to the lowest product found", "definition": "The same equation's energy, to the lowest product of a separate search over sites and conformers, which a learned potential proposed and DFT relaxed. No path to that product was calculated. This case's series take this value. Its route or site, before it relaxed: at an OH bonded to three Al, with that group's own hydrogen. In it O145 is bonded to Al152, Al120, Al116 and Ti169; Ti169 is bonded to O134, O145, O133, Cl172, Cl171 and Cl173. It's the lower of the two in r²SCAN+rVV10, but in RPBE the product of the plain reaction energy lies lower.", "eV": {"r²SCAN+rVV10": 1.31, "HSE06-D3(BJ)": 1.01, "rev-vdW-DF2": 1.24, "RPBE": 3.24}, "agreement": "The slab's 3 methods with dispersion agree on the sign, and span 0.30 eV, or 23% of r²SCAN+rVV10's value. RPBE, without dispersion, has the same sign as r²SCAN+rVV10."}, {"quantity": "reaction energy before anything leaves", "definition": "The energy of the path's end less that of the reactants apart.", "eV": {"r²SCAN+rVV10": 1.52, "HSE06-D3(BJ)": 1.24, "rev-vdW-DF2": 1.43, "RPBE": 3.07}, "agreement": "The slab's 3 methods with dispersion agree on the sign, and span 0.28 eV, or 18% of r²SCAN+rVV10's value. RPBE, without dispersion, has the same sign as r²SCAN+rVV10.", "zero_point_term_to_add_eV": {"r²SCAN+rVV10": -0.12}}, {"quantity": "desorption energy of what leaves", "definition": "The energy of the products apart less that of the path's end. It includes the surface's relaxation afterwards, and no barrier to it was searched for.", "eV": {"r²SCAN+rVV10": 0.2, "HSE06-D3(BJ)": 0.21, "rev-vdW-DF2": 0.19, "RPBE": -0.04}, "agreement": "The slab's 3 methods with dispersion agree on the sign, and span 0.02 eV, or 10% of r²SCAN+rVV10's value. RPBE, without dispersion, has the opposite sign to r²SCAN+rVV10.", "zero_point_term_to_add_eV": {"r²SCAN+rVV10": -0.03}}], "rate_constants": {"about": "log₁₀ of rates in s⁻¹ over one saddle at one site, by harmonic transition-state theory. Each takes its method's energies, and r²SCAN+rVV10's quantum vibrations of the atoms that the zero-point terms cover, with those under 50 cm⁻¹ raised to that. The spread is that of the methods with dispersion. It isn't the whole error, since tunnelling, other paths, anharmonic motion and the other atoms' entropy are left out. None is given where a barrier is too low for the theory, or from a molecule that the method binds by under 3kT. They haven't been checked against measurements, and aren't rates of growth or etching.", "tables": [{"of": "From the gas over saddle 2. It's for a free site and an ideal gas at 1 Torr, and holds while adsorbed molecules mostly desorb again. None is given where they would mostly fill the site.", "rates": [{"celsius": 100, "log10_per_second": {"r²SCAN+rVV10": -21.2, "HSE06-D3(BJ)": -17.8, "rev-vdW-DF2": -19.9, "RPBE": -39.8}, "spread_in_decades": 3.4}, {"celsius": 200, "log10_per_second": {"r²SCAN+rVV10": -16.2, "HSE06-D3(BJ)": -13.5, "rev-vdW-DF2": -15.2, "RPBE": -30.9}, "spread_in_decades": 2.7}, {"celsius": 300, "log10_per_second": {"r²SCAN+rVV10": -12.9, "HSE06-D3(BJ)": -10.6, "rev-vdW-DF2": -12.0, "RPBE": -25.0}, "spread_in_decades": 2.3}, {"celsius": 400, "log10_per_second": {"r²SCAN+rVV10": -10.5, "HSE06-D3(BJ)": -8.6, "rev-vdW-DF2": -9.8, "RPBE": -20.8}, "spread_in_decades": 1.9}]}, {"of": "From the adsorbed complex over saddle 2. The molecule can desorb instead, so this doesn't rank gases by how readily they react.", "rates": [{"celsius": 100, "log10_per_second": {"r²SCAN+rVV10": -13.0, "HSE06-D3(BJ)": -11.1, "rev-vdW-DF2": -11.4, "RPBE": null}, "spread_in_decades": 1.9}, {"celsius": 200, "log10_per_second": {"r²SCAN+rVV10": -7.4, "HSE06-D3(BJ)": -5.9, "rev-vdW-DF2": -6.1, "RPBE": null}, "spread_in_decades": 1.5}, {"celsius": 300, "log10_per_second": {"r²SCAN+rVV10": -3.7, "HSE06-D3(BJ)": -2.5, "rev-vdW-DF2": -2.7, "RPBE": null}, "spread_in_decades": 1.2}, {"celsius": 400, "log10_per_second": {"r²SCAN+rVV10": -1.2, "HSE06-D3(BJ)": -0.1, "rev-vdW-DF2": -0.3, "RPBE": null}, "spread_in_decades": 1.1}]}, {"of": "Backwards from intermediate 1 over saddle 1. The molecule can desorb instead, so this doesn't rank gases by how readily they react.", "rates": [{"celsius": 100, "log10_per_second": {"r²SCAN+rVV10": 9.1, "HSE06-D3(BJ)": 9.2, "rev-vdW-DF2": 9.2, "RPBE": 8.3}, "spread_in_decades": 0.1}, {"celsius": 200, "log10_per_second": {"r²SCAN+rVV10": 10.0, "HSE06-D3(BJ)": 10.1, "rev-vdW-DF2": 10.0, "RPBE": 9.4}, "spread_in_decades": 0.1}, {"celsius": 300, "log10_per_second": {"r²SCAN+rVV10": 10.6, "HSE06-D3(BJ)": 10.7, "rev-vdW-DF2": 10.6, "RPBE": 10.1}, "spread_in_decades": 0.1}, {"celsius": 400, "log10_per_second": {"r²SCAN+rVV10": 11.0, "HSE06-D3(BJ)": 11.1, "rev-vdW-DF2": 11.0, "RPBE": 10.5}, "spread_in_decades": 0.1}]}]}, "notes": ["Where two minima follow each other on the path, the saddle between them wasn't located. They can differ in conformation or in bonding.", "HSE06-D3(BJ)'s exact exchange is on VASP's coarser grid (PRECFOCK = Fast). "], "states": {"about": "All of these are r²SCAN+rVV10's, unless a key names another method. An atom's number is its place in the cell, and a bonded neighbour is any atom within about 1.3 times the sum of the covalent radii, which at a saddle can be a mere contact. Energies count from the surface before the step, with any arriving gas far away. An imaginary wavenumber is from DFT's curvature along a direction that the optimiser's model gave, so its size is roughly a lower limit. Stiff vibrations are the harmonic ones above 1300 cm⁻¹, of the atoms around the reacting bonds alone. A slab's gap and edges are those of the whole thin slab at its k-points, surface states and underside included, so they aren't the material's own. Where a molecule has no bound empty level, its LUMO is a state of its box. The dipole is the whole cell's, and is positive where its positive end is on top. Bader's charges are from VASP's smooth valence density, in basins that critic2 found, and in tests lay up to 0.23 e from those of our DFT code (about 6% of Si's, and 10% of H's). ", "in_order": [{"state": "the surface before the step", "is": "a minimum", "lengths_Å": {"O141–H158": 0.97}, "stiff_vibrations_per_cm": [3602], "bonded_neighbours_Å": {"O137": "Al154 1.74, Al121 1.78, Al115 1.88", "O141": "H158 0.97, Al151 1.84, Al122 1.92, Al115 2.11", "H158": "O141 0.97"}, "bader_charges_e": {"O137": -1.65, "O141": -1.53, "H158": 0.67}, "gap_eV": {"r²SCAN+rVV10": 5.96, "HSE06-D3(BJ)": 6.88}, "band_edges_from_the_vacuum_eV": {"r²SCAN+rVV10": {"highest_filled": -8.76, "lowest_empty": -2.81}, "HSE06-D3(BJ)": {"highest_filled": -9.46, "lowest_empty": -2.58}}, "dipole_e_Å": -0.01}, {"state": "the arriving gas", "is": "a molecule of TiCl₄", "lengths_Å": {"Ti169–Cl170": 2.17}, "bonded_neighbours_Å": {"Ti169": "Cl173 2.17, Cl172 2.17, Cl170 2.17, Cl171 2.17", "Cl170": "Ti169 2.17"}, "bader_charges_e": {"Ti169": 2.01, "Cl170": -0.5}, "homo_lumo_gap_eV": {"r²SCAN+rVV10": 4.08, "HSE06-D3(BJ)": 5.12}}, {"state": "the adsorbed complex", "is": "a minimum off the path, the lowest that was found with the gas whole, which may lie at another site", "energy_eV": -0.27, "lengths_Å": {"Ti169–Cl170": 2.17, "Cl173–Cl168": 3.71, "Cl173–Cl165": 3.73}, "stiff_vibrations_per_cm": [3599], "bonded_neighbours_Å": {"Cl165": "Al153 2.09", "Cl168": "Al151 2.09", "Ti169": "Cl170 2.17, Cl172 2.17, Cl171 2.17, Cl173 2.17", "Cl170": "Ti169 2.17", "Cl173": "Ti169 2.17"}, "bader_charges_e": {"Cl165": -0.8, "Cl168": -0.8, "Ti169": 2.01, "Cl170": -0.5, "Cl173": -0.5, "sum over the atoms from the gas": 0.0}, "gap_eV": {"r²SCAN+rVV10": 4.03, "HSE06-D3(BJ)": 5.07}, "dipole_e_Å": -0.01}, {"state": "the path's start", "is": "a minimum", "energy_eV": -0.08, "lengths_Å": {"H158–Cl170": 2.51, "Ti169–O137": 5.93, "O141–H158": 0.97, "Ti169–Cl170": 2.42}, "other_bonds_since_the_reactants": "Al151–Cl170 and Cl168–Ti169 formed"}, {"state": "saddle 1", "is": "a saddle", "energy_eV": 0.81, "lengths_Å": {"H158–Cl170": 1.3, "Ti169–O137": 5.7, "O141–H158": 2.14, "Ti169–Cl170": 2.66}, "angles_deg": {"O141–H158–Cl170": 138, "Ti169–Cl170–H158": 104, "Cl170–Ti169–O137": 61}, "stiff_vibrations_per_cm": [2661], "bonded_neighbours_Å": {"O137": "Al154 1.73, Al121 1.78, Al115 1.88", "O141": "Al151 1.72, Al122 1.83, Al115 1.94", "H158": "Cl170 1.30", "Ti169": "Cl171 2.16, Cl172 2.17, Cl173 2.17, Cl168 2.38, Cl170 2.66", "Cl170": "H158 1.30, Ti169 2.66"}, "bader_charges_e": {"O137": -1.65, "O141": -1.64, "H158": 0.35, "Ti169": 2.01, "Cl170": -0.32}, "gap_eV": {"r²SCAN+rVV10": 2.35, "HSE06-D3(BJ)": 3.47}, "dipole_e_Å": 0.79, "other_bonds_since_the_reactants": "Cl168–Ti169 formed"}, {"state": "intermediate 1", "is": "a minimum", "energy_eV": 0.54, "lengths_Å": {"H158–Cl170": 1.38, "Ti169–O137": 5.17, "O141–H158": 3.68, "Ti169–Cl170": 2.56}, "stiff_vibrations_per_cm": [1823], "bonded_neighbours_Å": {"O137": "Al154 1.72, Al121 1.77, Al115 1.88", "O141": "Al151 1.72, Al122 1.80, Al115 1.90", "H158": "Cl170 1.38", "Ti169": "Cl173 2.16, Cl172 2.17, Cl171 2.17, Cl168 2.47, Cl170 2.56", "Cl170": "H158 1.38, Ti169 2.56"}, "bader_charges_e": {"O137": -1.65, "O141": -1.65, "H158": 0.41, "Ti169": 2.02, "Cl170": -0.44}, "gap_eV": {"r²SCAN+rVV10": 2.49, "HSE06-D3(BJ)": 3.59}, "dipole_e_Å": 0.79, "other_bonds_since_the_reactants": "Cl168–Ti169 formed"}, {"state": "intermediate 2", "is": "a minimum", "energy_eV": 0.55, "lengths_Å": {"H158–Cl170": 1.33, "Ti169–O137": 5.21, "O141–H158": 4.32, "Ti169–Cl170": 2.68}, "other_bonds_since_the_reactants": "Cl168–Ti169 formed"}, {"state": "saddle 2", "is": "a saddle", "energy_eV": 1.79, "lengths_Å": {"H158–Cl170": 1.28, "Ti169–O137": 2.55, "O141–H158": 4.76, "Ti169–Cl170": 4.51}, "angles_deg": {"O141–H158–Cl170": 121, "Ti169–Cl170–H158": 82, "Cl170–Ti169–O137": 122}, "stiff_vibrations_per_cm": [2882], "bonded_neighbours_Å": {"O137": "Al154 1.78, Al121 1.87", "O141": "Al151 1.72, Al122 1.81, Al115 1.85", "H158": "Cl170 1.28", "Ti169": "Cl171 2.12, Cl173 2.17, Cl172 2.26, Cl168 2.41", "Cl170": "H158 1.28"}, "bader_charges_e": {"O137": -1.6, "O141": -1.65, "H158": 0.32, "Ti169": 2.02, "Cl170": -0.32}, "gap_eV": {"r²SCAN+rVV10": 2.16, "HSE06-D3(BJ)": 3.26}, "dipole_e_Å": 0.42, "other_bonds_since_the_reactants": "Cl168–Ti169 formed, and Al115–O137 parted"}, {"state": "the path's end", "is": "a minimum", "energy_eV": 1.52, "lengths_Å": {"H158–Cl170": 1.29, "Ti169–O137": 2.01, "O141–H158": 4.93, "Ti169–Cl170": 5.01}, "stiff_vibrations_per_cm": [2868], "bonded_neighbours_Å": {"O137": "Al154 1.81, Al121 2.00, Ti169 2.01", "O141": "Al151 1.72, Al122 1.80, Al115 1.82", "H158": "Cl170 1.29", "Ti169": "O137 2.01, Cl171 2.15, Cl173 2.20, Cl172 2.31, Cl168 2.54", "Cl170": "H158 1.29"}, "bader_charges_e": {"O137": -1.51, "O141": -1.65, "H158": 0.31, "Ti169": 2.07, "Cl170": -0.32}, "gap_eV": {"r²SCAN+rVV10": 2.36, "HSE06-D3(BJ)": 3.45}, "dipole_e_Å": 0.09, "other_bonds_since_the_reactants": "Cl168–Ti169 formed, and Al115–O137 parted"}, {"state": "the surface after the step", "is": "a minimum", "lengths_Å": {"Ti169–O137": 2.01}, "bonded_neighbours_Å": {"O137": "Al154 1.81, Al121 2.00, Ti169 2.01", "O141": "Al151 1.72, Al122 1.80, Al115 1.82", "Ti169": "O137 2.01, Cl171 2.16, Cl173 2.20, Cl172 2.30, Cl168 2.54"}, "bader_charges_e": {"O137": -1.51, "O141": -1.65, "Ti169": 2.07}, "gap_eV": {"r²SCAN+rVV10": 2.31, "HSE06-D3(BJ)": 3.39}, "band_edges_from_the_vacuum_eV": {"r²SCAN+rVV10": {"highest_filled": -8.07, "lowest_empty": -5.77}, "HSE06-D3(BJ)": {"highest_filled": -8.7, "lowest_empty": -5.31}}, "dipole_e_Å": 0.26, "other_bonds_since_the_reactants": "Cl168–Ti169 formed, and Al115–O137 parted"}, {"state": "the leaving gas", "is": "a molecule of HCl", "lengths_Å": {"H158–Cl170": 1.28}, "stiff_vibrations_per_cm": [2970], "bonded_neighbours_Å": {"H158": "Cl170 1.28", "Cl170": "H158 1.28"}, "bader_charges_e": {"H158": 0.29, "Cl170": -0.29}, "homo_lumo_gap_eV": {"r²SCAN+rVV10": 7.8, "HSE06-D3(BJ)": 8.31}}]}, "structures": {"about": "Positions in Å of the reacting groups and the atoms that hold them, with the vacuum along +z. The slab is periodic in its plane, so two bonded atoms may be printed a cell apart. The minima and saddles are r²SCAN+rVV10's.", "the path's start": "Al115 7.16 -1.04 13.98; Al121 8.14 1.46 14.32; Al122 9.04 -3.19 14.33; O137 6.97 0.42 15.17; O141 8.66 -1.56 15.29; Al151 10.06 -0.49 16.01; Al154 5.54 1.07 15.88; H158 8.07 -1.69 16.05; Cl168 10.68 0.89 17.81; Ti169 10.54 -0.73 19.77; Cl170 9.81 -1.99 17.83; Cl171 8.87 0.32 20.64; Cl172 12.39 0.16 20.47; Cl173 10.58 -2.62 20.84", "saddle 1": "Al115 7.20 -1.07 14.11; Al121 8.11 1.48 14.30; Al122 9.02 -3.16 14.39; O137 6.98 0.45 15.20; O141 8.64 -1.62 15.30; Al151 9.92 -0.53 15.68; Al154 5.53 1.07 15.88; H158 8.49 -2.14 17.37; Cl168 10.19 0.28 17.82; Ti169 9.88 -0.76 19.95; Cl170 9.23 -2.72 18.28; Cl171 7.85 -0.76 20.67; Cl172 10.74 0.99 20.89; Cl173 11.08 -2.35 20.81", "saddle 2": "Al115 7.22 -1.18 14.01; Al121 8.07 1.50 14.45; Al122 9.04 -3.17 14.34; O137 7.05 0.69 15.80; O141 8.61 -1.62 15.16; Al151 9.90 -0.60 15.63; Al154 5.36 1.20 16.06; H158 8.48 -3.48 19.53; Cl168 9.91 -0.50 17.83; Ti169 7.92 0.80 18.19; Cl170 9.06 -2.89 20.52; Cl171 6.62 -0.72 18.90; Cl172 6.72 2.71 18.07; Cl173 8.86 1.44 20.04", "the path's end": "Al115 7.23 -1.22 13.90; Al121 8.10 1.53 14.46; Al122 9.04 -3.18 14.32; O137 7.09 0.79 16.01; O141 8.59 -1.60 15.05; Al151 9.89 -0.66 15.67; Al154 5.33 1.24 16.13; H158 8.22 -3.34 19.64; Cl168 9.50 -1.04 17.77; Ti169 7.96 0.97 17.81; Cl170 8.89 -3.02 20.69; Cl171 7.12 0.03 19.55; Cl172 6.79 2.94 18.09; Cl173 9.84 2.00 18.30"}, "run_times": ["search for the step's paths with the learned potential PET-MAD and D3(BJ) (173 atoms): 12,457 s on 16 vCPUs (AMD EPYC).", "first guesses at the step's saddles with the learned potential PET-MAD and D3(BJ) (173 atoms): 553 s on 16 vCPUs (Intel Xeon).", "searches for saddles and their ends with a learned potential, and not DFT, 3 runs (173 atoms): 21 to 320 s each on one shared H100.", "turning groups about their bonds, with no energies: 4 s on 4 vCPUs (AMD EPYC).", "relaxations with a learned potential, and not DFT, 2 runs (171 to 173 atoms): 45 to 65 s each on one shared H100.", "checks of the proposed structures with the learned potential PET-MAD and D3(BJ), 2 runs (173 atoms): 27 to 337 s each on 8 vCPUs (AMD EPYC, Intel Xeon).", "r²SCAN+rVV10 relaxation in VASP, with the learned potential PET-MAD choosing the steps, 10 runs (168 to 173 atoms): 529 to 2,153 s each on 32 vCPUs (AMD EPYC, Intel Xeon).", "r²SCAN+rVV10 single point in VASP, after a rough start in RPBE, 16 runs (168 to 173 atoms): 303 to 1,996 s each on 32 vCPUs (AMD EPYC, Intel Xeon).", "r²SCAN+rVV10 relaxation of a molecule in VASP, with the learned potential PET-MAD choosing the steps, 2 runs (2 to 5 atoms): 78 to 191 s each on 8 vCPUs (AMD EPYC, Intel Xeon).", "r²SCAN+rVV10 single point of a molecule in VASP, after a rough start in RPBE, 2 runs (2 to 5 atoms): 70 to 210 s each on 8 vCPUs (AMD EPYC, Intel Xeon).", "r²SCAN+rVV10 search for saddles and their ends in VASP, with the learned potential PET-MAD choosing the steps (173 atoms): 29,890 s on 32 vCPUs (AMD EPYC).", "search for the lowest product with the learned potential PET-MAD and D3(BJ) (173 atoms): 872 s on 16 vCPUs (AMD EPYC).", "relaxations with the learned potential PET-MAD and D3(BJ) (171 atoms): 199 s on 16 vCPUs (AMD EPYC).", "rev-vdW-DF2 single point in VASP, after a rough start in RPBE, 8 runs (168 to 173 atoms): 392 to 1,473 s each on 16 vCPUs (AMD EPYC, Intel Xeon).", "RPBE single point in VASP, after a rough start in RPBE, 8 runs (168 to 173 atoms): 385 to 945 s each on 16 vCPUs (AMD EPYC).", "HSE06-D3(BJ) single point in VASP, after a rough start in RPBE, 8 runs (168 to 173 atoms): 936 to 16,875 s each on 32 vCPUs (AMD EPYC, Intel Xeon).", "rev-vdW-DF2 single point of a molecule in VASP, after a rough start in RPBE, 2 runs (2 to 5 atoms): 36 to 841 s each on 8 vCPUs (AMD EPYC, Intel Xeon).", "RPBE single point of a molecule in VASP, after a rough start in RPBE, 2 runs (2 to 5 atoms): 13 to 155 s each on 8 vCPUs (AMD EPYC).", "HSE06-D3(BJ) single point of a molecule in VASP, after a rough start in RPBE, 2 runs (2 to 5 atoms): 23 to 67 s each on 8 vCPUs (AMD EPYC, Intel Xeon).", "r²SCAN+rVV10 force constants by finite differences in VASP, 7 runs (168 to 173 atoms): 7,268 to 19,212 s each on 32 vCPUs (AMD EPYC, Intel Xeon).", "r²SCAN+rVV10 force constants by finite differences in VASP, 2 runs (2 to 5 atoms): 256 to 1,065 s each on 8 vCPUs (Intel Xeon)."]}